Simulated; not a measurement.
{"title": "On δ-ZnCl₂(100), one Zn atom takes 1 py", "sort": "ligand addition", "process": "A model of a step in thermal atomic layer etching. Materials and reagents are varied systematically, so this pair needn't be a known or workable etch.", "surface": "δ-ZnCl₂(100). The reacting atom is one of the top Zn atoms, chosen for its low coordination. It starts with 4 Cl as neighbours, of which no Cl is terminal.", "notation": "Each energy is that of its equation's right side less the left, so it's negative where energy is released. What isn't in square brackets is a gas. py is pyridine.", "series": [{"series": "On chlorides, heavier halides and chlorinated surfaces, a metal atom takes 1 py", "what_changes": "the surface", "here": "δ-ZnCl₂(100)"}, {"series": "On δ-ZnCl₂(100), one Zn atom takes 1 of a neutral base", "what_changes": "the ligand", "here": "py"}, {"series": "On δ-ZnCl₂(100), one Zn atom takes one py after another", "what_changes": "their number", "here": 1}], "method": {"slab": "The slab was cut from the crystal, at r²SCAN+rVV10's lattice, as a stoichiometric and nonpolar one whose ending the learned potential PET-MAD chose. Both its sides were relaxed in r²SCAN+rVV10 before its lowest atoms were held. For this record DFT relaxed all but the 25 held atoms of the slab's 72 (Zn₂₄Cl₄₈), in a periodic cell of 14.26 by 14.26 Å at 64° (1.82 nm²) that is 30 Å high.", "dft": "Plane-wave PAW DFT in our DFT code, with a cutoff of 570 eV (around which the plane waves fade out), the Γ point alone, Gaussian smearing of 0.02 eV and a dipole correction. Each gas is one molecule in a box, at the same cutoff. Structures were converged on r²SCAN+rVV10's own forces, to 0.03 eV/Å unless a doubt says otherwise, by our optimiser, in which a learned potential only chooses the next point. Each energy is then a single point with a search for lower electronic states, magnetic ones included. The values in HSE06-D3(BJ), rev-vdW-DF2, RPBE and ωB97M-V are such single points on r²SCAN+rVV10's structures, and not those methods' own minima or saddles. RPBE has no dispersion term, so can put a state that dispersion binds, as it does a large adsorbed molecule, far too high.", "search": "Each changed surface was searched with the potential PET-MAD-S 1.6, learned from r²SCAN without spin, with D3(BJ) added, in 144 to 960 relaxations from random starts, short hot dynamics, ligands placed anew and hops of anions. Only forms in which every ligand is whole and bonded to the reacting atom, and no other metal atom has moved by over 1.6 Å, were counted. Those counts include a deeper search, from new starts and with more moves of anions, for the surface without its Zn atom and 2 Cl. The vacancy was also searched without the limit on moves. Molecules' shapes and spins were searched with the learned potential OrbMol-v2. DFT relaxed the lowest one or few of each, and its own lowest is given. A lower form may exist.", "crystal": "The bulk crystal is ZnCl₂ in the space group Pna2_1, relaxed in r²SCAN+rVV10, with a 4×3×4 mesh of k-points."}, "known_errors": ["This sort of step hasn't been checked against measurements on surfaces.", "A search with twice the effort and another seed led DFT to a form of one of the changed surfaces over 0.1 eV lower in 11 of 46 repeated cases (by up to 1.33 eV). Those repeats were made without any deeper search. On halides, slabs with 1.5 to 2.1 times the atoms changed 12 cases' energies by 0.076 eV on average (2.1% of their mean size), and by at most 0.22. VASP, on the same structures and where it found the same total moments, changed 26 cases' energies by 0.035 eV on average (1.3% of their mean size), and by at most 0.18. A finer k-mesh changed 24 cases' energies by 0.007 eV on average (0.2% of their mean size), and by at most 0.08.", "With two or more ligands on the atom, one search alone can miss a far lower form. ", "Molecules and crystals passed our check of the changes between like cases, against measured or tabulated enthalpies, which include the vibrations that these energies lack. r²SCAN+rVV10's mean errors, with their shares of the enthalpies' mean size, were 0.17 eV (5%) for 19 sublimations of halides, 0.10 eV (9%) for 13 gaseous dimers and adducts, 0.31 eV (33%) for 9 gas reactions that each exchange two to four F for Cl (half of it from InF₃ alone) and 0.33 eV (35%) for 4 reactions that form gaseous acetylacetonates. In the first two groups its values mostly lie above the enthalpies. On r²SCAN+rVV10's structures the four shares were 4, 8, 50 and 52% in HSE06-D3(BJ); 11, 10, 39 and 46% in rev-vdW-DF2; 43, 42, 41 and 53% in RPBE; 4, 5, 35 and 24% in ωB97M-V.", "Energies are electronic ones, extrapolated to no smearing, with no zero-point, thermal or entropy terms and no spin–orbit coupling. They hold for this slab and coverage, and the slab's size wasn't varied for this case.", "These are differences between minima. No barrier was calculated, nor any decomposition of the ligands, and each gas is the one written molecule, though some would condense or form larger ones."], "values": [{"quantity": "energy to take up the last ligand", "definition": "[the starting surface] + pyridine → [the surface with 1 py on its Zn atom]", "eV": {"r²SCAN+rVV10": -0.87, "HSE06-D3(BJ)": -0.86, "rev-vdW-DF2": -0.79, "RPBE": -0.09, "ωB97M-V": -0.9}, "agreement": "The 4 methods with dispersion agree on the sign, and span 0.11 eV, or 13% of r²SCAN+rVV10's value. RPBE, without dispersion, has the same sign as r²SCAN+rVV10."}, {"quantity": "energy for the atom to leave with its ligands", "definition": "[the surface with 1 py on its Zn atom] → [the surface without its Zn atom and 2 Cl] + ZnCl₂(py)", "eV": {"r²SCAN+rVV10": 2.25, "HSE06-D3(BJ)": 2.33, "rev-vdW-DF2": 1.98, "RPBE": 0.54, "ωB97M-V": 2.27}, "agreement": "The 4 methods with dispersion agree on the sign, and span 0.35 eV, or 16% of r²SCAN+rVV10's value. RPBE, without dispersion, has the same sign as r²SCAN+rVV10."}, {"quantity": "energy for the atom to leave as its plain halide", "definition": "[the starting surface] → [the surface without its Zn atom and 2 Cl] + ZnCl₂", "eV": {"r²SCAN+rVV10": 2.59, "HSE06-D3(BJ)": 2.62, "rev-vdW-DF2": 2.22, "RPBE": 1.17, "ωB97M-V": 2.52}, "agreement": "The 4 methods with dispersion agree on the sign, and span 0.40 eV, or 15% of r²SCAN+rVV10's value. RPBE, without dispersion, has the same sign as r²SCAN+rVV10."}, {"quantity": "energy of the whole removal from this site", "definition": "[the starting surface] + pyridine → [the surface without its Zn atom and 2 Cl] + ZnCl₂(py)", "eV": {"r²SCAN+rVV10": 1.38, "HSE06-D3(BJ)": 1.47, "rev-vdW-DF2": 1.19, "RPBE": 0.45, "ωB97M-V": 1.37}, "agreement": "The 4 methods with dispersion agree on the sign, and span 0.28 eV, or 20% of r²SCAN+rVV10's value. RPBE, without dispersion, has the same sign as r²SCAN+rVV10."}, {"quantity": "energy of the vacancy's healing", "definition": "[the surface without its Zn atom and 2 Cl] → [the surface without its Zn atom and 2 Cl, with its other metal atoms free to change sites]", "eV": {"r²SCAN+rVV10": -0.78, "HSE06-D3(BJ)": -0.8, "rev-vdW-DF2": -0.72, "RPBE": -0.49, "ωB97M-V": -0.75}, "agreement": "The 4 methods with dispersion agree on the sign, and span 0.08 eV, or 10% of r²SCAN+rVV10's value. RPBE, without dispersion, has the same sign as r²SCAN+rVV10."}, {"quantity": "energy of the whole removal from the bulk crystal", "definition": "[one Zn atom's share of the bulk crystal] + pyridine → ZnCl₂(py)", "eV": {"r²SCAN+rVV10": 0.41, "HSE06-D3(BJ)": 0.47, "rev-vdW-DF2": 0.27, "RPBE": -0.28, "ωB97M-V": 0.41}, "agreement": "The 4 methods with dispersion agree on the sign, and span 0.20 eV, or 49% of r²SCAN+rVV10's value. RPBE, without dispersion, has the opposite sign to r²SCAN+rVV10."}], "notes": ["The energies of leaving and removal are to the vacancy at the atom's own site. Adding the energy of healing gives them once its neighbours have moved."], "states": {"about": "All of these are r²SCAN+rVV10's, unless a key names another method. An atom's number is its place in the cell, and a bonded neighbour is any atom within about 1.3 times the sum of the covalent radii. A slab's gap and edges are those of the whole thin slab at its k-points, surface states and underside included, so they aren't the material's own. Where a molecule has no bound empty level, its LUMO is a state of its box. The dipole is the whole cell's, and is positive where its positive end is on top. Numbers differ from state to state. Positions are those of the reacting atom, its ligands and their bonded neighbours, or of the atoms around a vacancy, with the vacuum along +z.", "each": [{"state": "the starting surface", "formula": "Zn₂₄Cl₄₈", "bonded_neighbours_Å": {"Zn21": "Cl45 2.27, Cl48 2.27, Cl63 2.29, Cl62 2.31"}, "bonds_that_tie_it_to_the_surface_Å": {"Zn21": [2.27, 2.27, 2.29, 2.31]}, "bader_charges_e": {"Zn21": 1.19}, "gap_eV": {"r²SCAN+rVV10": 3.82, "HSE06-D3(BJ)": 4.74}, "band_edges_from_the_vacuum_eV": {"r²SCAN+rVV10": {"highest_filled": -7.2, "lowest_empty": -3.38}, "HSE06-D3(BJ)": {"highest_filled": -7.83, "lowest_empty": -3.09}}, "dipole_e_Å": 0.49, "positions_Å": "Zn21 11.65 11.70 14.50; Cl45 13.78 12.43 14.23; Cl48 10.77 11.55 12.42; Cl62 10.35 13.33 15.52; Cl63 11.75 9.76 15.71"}, {"state": "the surface with 1 py on its Zn atom", "formula": "Zn₂₄C₅H₅NCl₄₈", "other_starts_relaxed_by_dft_lie_higher_by_eV": [0.03, 0.4], "bonded_neighbours_Å": {"Zn21": "N73 2.12, Cl45 2.36, Cl63 2.39, Cl62 2.39, Cl48 2.48"}, "bonds_that_tie_it_to_the_surface_Å": {"Zn21": [2.36, 2.39, 2.39, 2.48]}, "ligands'_bonds_to_metal_atoms_Å": ["py: N73–Zn21 2.12"], "rise_from_its_starting_place_Å": 0.58, "bader_charges_e": {"Zn21": 1.23, "N73": -1.32, "sum over the ligands": 0.13}, "gap_eV": {"r²SCAN+rVV10": 3.8, "HSE06-D3(BJ)": 4.73}, "band_edges_from_the_vacuum_eV": {"r²SCAN+rVV10": {"highest_filled": -6.4, "lowest_empty": -2.6}, "HSE06-D3(BJ)": {"highest_filled": -7.04, "lowest_empty": -2.31}}, "dipole_e_Å": 1.29, "positions_Å": "Zn21 11.89 11.93 15.08; Cl45 13.91 12.32 13.92; Cl48 10.86 11.71 12.84; Cl62 10.16 13.45 15.70; Cl63 11.62 9.65 15.74; N73 13.00 12.36 16.83; C74 14.01 11.53 17.14; C75 14.99 11.85 18.05; C76 14.95 13.09 18.67; C77 13.91 13.96 18.36; C78 12.96 13.56 17.44; H79 14.01 10.58 16.62; H80 15.78 11.14 18.25; H81 15.72 13.38 19.38; H82 13.84 14.94 18.81; H83 12.14 14.20 17.16"}, {"state": "pyridine", "formula": "C₅H₅N", "bader_charges_e": {"N1": -1.24}}, {"state": "the surface without its Zn atom and 2 Cl", "formula": "Zn₂₃Cl₄₆", "other_starts_relaxed_by_dft_lie_higher_by_eV": [0.04, 0.05, 0.1, 0.15, 0.31], "bonded_neighbours_Å": {"Cl47": "Zn15 2.44, Zn20 2.44, Zn19 2.46", "Cl44": "Zn15 2.26, Zn16 2.30", "Zn15": "Cl40 2.25, Cl41 2.26, Cl44 2.26, Cl47 2.44", "Zn19": "Cl57 2.24, Cl51 2.25, Cl55 2.25, Cl47 2.46", "Zn16": "Cl39 2.25, Cl60 2.26, Cl44 2.30, Cl59 2.32", "Zn11": "Cl38 2.26, Cl45 2.29, Cl58 2.29, Cl35 2.30", "Cl60": "Zn16 2.26, Zn9 2.28", "Zn9": "Cl33 2.26, Cl60 2.28, Cl42 2.30, Cl56 2.31"}, "gap_eV": {"r²SCAN+rVV10": 3.77, "HSE06-D3(BJ)": 4.7}, "dipole_e_Å": 0.41, "positions_Å": "Zn9 18.07 11.44 13.93; Zn11 4.97 19.63 13.51; Zn15 12.40 14.30 13.36; Zn16 15.79 14.43 14.36; Zn19 8.75 14.84 13.84; Cl44 13.97 13.02 14.37; Cl47 10.38 13.01 13.81; Cl60 17.35 13.09 15.32"}, {"state": "ZnCl₂(py)", "formula": "ZnC₅H₅NCl₂", "bonded_neighbours_Å": {"Zn1": "N4 2.05, Cl2 2.13, Cl3 2.13"}, "bader_charges_e": {"Zn1": 1.14, "Cl2": -0.64, "Cl3": -0.64, "N4": -1.34}, "homo_lumo_gap_eV": {"r²SCAN+rVV10": 3.89, "HSE06-D3(BJ)": 4.94}, "positions_Å": "Zn1 9.90 7.43 9.01; Cl2 11.64 7.21 7.79; Cl3 8.77 6.49 10.54; N4 8.99 9.20 8.52; C5 9.51 9.98 7.57; C6 8.93 11.19 7.21; C7 7.77 11.59 7.87; C8 7.23 10.77 8.85; C9 7.87 9.58 9.15; H10 10.42 9.61 7.10; H11 9.37 11.80 6.44; H12 7.29 12.52 7.61; H13 6.33 11.04 9.38; H14 7.51 8.89 9.91"}, {"state": "ZnCl₂", "formula": "ZnCl₂", "bonded_neighbours_Å": {"Zn1": "Cl3 2.05, Cl2 2.05"}, "bader_charges_e": {"Zn1": 1.09, "Cl3": -0.55}}, {"state": "the surface without its Zn atom and 2 Cl, with its other metal atoms free to change sites", "formula": "Zn₂₃Cl₄₆", "other_starts_relaxed_by_dft_lie_higher_by_eV": [0.44, 0.49], "bonded_neighbours_Å": {"Zn15": "Cl60 2.26, Cl59 2.27, Cl39 2.27, Cl40 2.28", "Cl60": "Zn20 2.25, Zn15 2.26", "Cl59": "Zn15 2.27, Zn19 2.27", "Zn20": "Cl60 2.25, Cl47 2.27, Cl49 2.27, Cl46 2.28", "Zn11": "Cl43 2.25, Cl45 2.27, Cl52 2.28, Cl56 2.31", "Cl45": "Zn10 2.27, Zn11 2.27", "Zn14": "Cl48 2.27, Cl38 2.28, Cl61 2.30, Cl58 2.31", "Zn10": "Cl51 2.25, Cl32 2.26, Cl45 2.27, Cl33 2.27"}, "gap_eV": {"r²SCAN+rVV10": 3.81, "HSE06-D3(BJ)": 4.74}, "dipole_e_Å": 0.57}]}, "run_times": ["r²SCAN+rVV10 relaxation in our DFT code, with the learned potential PET-MAD choosing the steps, 14 runs (69 to 83 atoms): 26 to 278 s each on 16 vCPUs (AMD EPYC, Intel Xeon).", "r²SCAN+rVV10 single point in our DFT code, with a search for lower electronic states, 14 runs (69 to 83 atoms): 45 to 126 s each on 16 vCPUs (AMD EPYC, AMD EPYC 9755, Intel Xeon 6975P-C).", "search for low forms with the learned potential PET-MAD and D3(BJ), 5 runs (69 to 83 atoms): 758 to 3,080 s each on 16 vCPUs (AMD EPYC, Intel Xeon).", "search for low forms with the learned potential PET-MAD and D3(BJ) (72 atoms): 1,075 s on 32 vCPUs (AMD EPYC).", "rev-vdW-DF2 single point in our DFT code, with a search for lower electronic states, 4 runs (69 to 83 atoms): 39 to 77 s each on 16 vCPUs (AMD EPYC, Intel Xeon).", "RPBE single point in our DFT code, with a search for lower electronic states, 4 runs (69 to 83 atoms): 20 to 52 s each on 16 vCPUs (AMD EPYC, Intel Xeon).", "HSE06-D3(BJ) single point in our DFT code, with a search for lower electronic states (72 atoms): 16 s on one H100.", "ωB97M-V single point in our DFT code, with a search for lower electronic states, 2 runs (69 to 72 atoms): 34 to 36 s each on one H200.", "HSE06-D3(BJ) single point in our DFT code, with a search for lower electronic states, 2 runs (69 to 83 atoms): 14 to 19 s each on one H200.", "ωB97M-V single point in our DFT code, with a search for lower electronic states (83 atoms): 53 s on one H100.", "search for a molecule's low forms with the learned potential OrbMol-v2, 3 runs (3 to 14 atoms): 17 to 45 s each on 8 vCPUs (AMD EPYC, Intel Xeon).", "r²SCAN+rVV10 relaxation of a molecule in our DFT code, with the learned potential OrbMol-v2 choosing the steps, 3 runs (3 to 14 atoms): 16 to 208 s each on 16 vCPUs (AMD EPYC).", "r²SCAN+rVV10 single point of a molecule in our DFT code, with a search for lower electronic states, 2 runs (3 to 11 atoms): 41 to 74 s each on 8 vCPUs (AMD EPYC).", "rev-vdW-DF2 single point of a molecule in our DFT code, with a search for lower electronic states, 2 runs (3 to 11 atoms): 23 to 30 s each on 8 vCPUs (AMD EPYC).", "RPBE single point of a molecule in our DFT code, with a search for lower electronic states, 2 runs (3 to 11 atoms): 10 to 16 s each on 8 vCPUs (AMD EPYC).", "HSE06-D3(BJ) single point of a molecule in our DFT code, with a search for lower electronic states, 2 runs (3 to 11 atoms): 24 to 37 s each on 8 vCPUs (AMD EPYC).", "ωB97M-V single point of a molecule in our DFT code, with a search for lower electronic states, 2 runs (3 to 11 atoms): 72 to 92 s each on 8 vCPUs (AMD EPYC).", "HSE06-D3(BJ) single point in our DFT code, with a search for lower electronic states (69 atoms): 200 s on 16 vCPUs (AMD EPYC).", "ωB97M-V single point in our DFT code, with a search for lower electronic states (69 atoms): 724 s on 16 vCPUs (AMD EPYC).", "r²SCAN+rVV10 single point of a molecule in our DFT code, with a search for lower electronic states (14 atoms): 96 s on 16 vCPUs (AMD EPYC).", "rev-vdW-DF2 single point of a molecule in our DFT code, with a search for lower electronic states (14 atoms): 41 s on 16 vCPUs (Intel Xeon).", "RPBE single point of a molecule in our DFT code, with a search for lower electronic states (14 atoms): 23 s on 16 vCPUs (AMD EPYC).", "HSE06-D3(BJ) single point of a molecule in our DFT code, with a search for lower electronic states (14 atoms): 11 s on one H200.", "ωB97M-V single point of a molecule in our DFT code, with a search for lower electronic states (14 atoms): 17 s on one H200.", "r²SCAN+rVV10 single point of the bulk crystal in our DFT code, with a search for lower electronic states (12 atoms): 8 s on 16 vCPUs (AMD EPYC).", "rev-vdW-DF2 single point of the bulk crystal in our DFT code, with a search for lower electronic states (12 atoms): 7 s on 16 vCPUs (AMD EPYC).", "RPBE single point of the bulk crystal in our DFT code, with a search for lower electronic states (12 atoms): 6 s on 16 vCPUs (AMD EPYC).", "HSE06-D3(BJ) single point of the bulk crystal in our DFT code, with a search for lower electronic states (12 atoms): 15 s on one H200.", "ωB97M-V single point of the bulk crystal in our DFT code, with a search for lower electronic states (12 atoms): 20 s on one H200."]}